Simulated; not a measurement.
{"series": "The residual resistivity of Co (hcp) with Si on sites of Co", "what_changes": "their number", "about": "These values are gathered from the members' own records, and the series may have further members that aren't given here. A pair of members is compared in the methods that have both. The methods disagree on it if two put it in opposite orders, each by more than any stated margin, and it's otherwise too close to tell if one is within that margin. Signs are counted likewise. A percentage is null where the mean size is within the margin. Agreement between methods doesn't show that they're right.", "quantities": [{"quantity": "the residual resistivity, in µΩ·cm", "methods_and_checks": ["The Kubo–Greenwood formula on plane-wave DFT in VASP, with our own extrapolation from an added scattering rate η to none, in three random supercells of about 200 sites, with their atoms at rest after relaxations by a learned potential and then PBEsol. The cells' scatter leaves a value unsure by several per cent or more, in all the methods alike, so close members' order is unsure. We didn't calculate whether a crystal would hold so much disorder. We compared about 680 of our results with about 3 defects for each 100 sites, in PBEsol, with the dilute limit by another method and program, which they needn't match exactly. In hosts with ample carriers, about 530 defects with no spin gave a median of 0.99 times that limit, with four fifths between 0.78 and 1.22 times, and all between 0.3 and 2.5. Another 70 weak scatterers, whose limit is under 5 µΩ·cm, gave 0.8 to 2.3 times, and 34 that were run with spin 0.2 to 1.9. In semimetals and other hosts with few carriers, 46 gave 0.1 to 3.3 times. That leaves out the cases that we call unresolved and ten whose guests lay in another place, and no larger amount was compared. The functionals share these errors, so their spread is no bound on them. This method narrowly passed its lab check on crystals. r²SCAN (or PBEsol, for three with moments) was off by a factor of 1.32 on average, where our limit for passing is 1.35, against the measured residual resistivities of 21 crystals with 2 to 26% of vacancies or solutes. It gave 0.6 to 1.3 times the measured value, but 3.5 times for one nitride whose perfect crystal is unstable. It put in the right order all ten pairs that differ only in amount, and whose measured values differ by over 20%. None had interstitials or exchanged atoms, and none was of NiAl, TiN, Ru, Mo, Rh or Ir."], "members": [{"member": "3.1 for each 100 of all its sites", "note": "In PBEsol and LDA a higher range of η moves the value by over 20%. Its moments began parallel, and its electrons' spins never flip. Unaligned moments or spin–orbit coupling could raise the value. r²SCAN tends to overestimate metals' moments. The methods differ by over 30%.", "PBEsol": 12.2, "r²SCAN": 16.2, "LDA": 11.8}, {"member": "6.2 for each 100 of all its sites", "note": "In LDA a higher range of η moves the value by over 20%. Its moments began parallel, and its electrons' spins never flip. Unaligned moments or spin–orbit coupling could raise the value. r²SCAN tends to overestimate metals' moments.", "PBEsol": 23.7, "r²SCAN": 30.0, "LDA": 23.2}, {"member": "12.0 for each 100 of all its sites", "note": "Its moments began parallel, and its electrons' spins never flip. Unaligned moments or spin–orbit coupling could raise the value. r²SCAN tends to overestimate metals' moments.", "PBEsol": 44.8, "r²SCAN": 54.6, "LDA": 46.4}], "agreement": {"margin": 2.0, "all methods": {"on_each_member's_sign": {"agree": 3, "disagree": 0}, "on_each_pair's_order": {"agree": 3, "disagree": 0}}, "r²SCAN against PBEsol": {"on_each_member's_sign": {"agree": 3, "disagree": 0}, "on_each_pair's_order": {"agree": 3, "disagree": 0}, "mean_difference": 6.7, "mean_absolute_difference_as_percent_of_the_mean_size": 24.9, "mean_absolute_difference_in_changes_between_members_as_percent_of_their_mean_size": 17.8}, "LDA against PBEsol": {"on_each_member's_sign": {"agree": 3, "disagree": 0}, "on_each_pair's_order": {"agree": 3, "disagree": 0}, "mean_difference": 0.233, "mean_absolute_difference_as_percent_of_the_mean_size": 3.1, "mean_absolute_difference_in_changes_between_members_as_percent_of_their_mean_size": 6.4}}}]}